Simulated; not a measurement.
{"formula": "Ba5Sn2Sb", "space_group": "I4/mcm", "property": "Mössbauer parameters", "of": {"nucleus": "119Sn"}, "method": {"name": "r²SCAN", "program": "dft", "known_error": "In our tests its isomer shifts missed 27 measured ones by 0.12 mm/s on average, and its splittings were typically a quarter off, and too large for tin(II)."}, "notes": ["The parameters are for atoms at rest. Velocities are for the γ ray of 23.87 keV. The splitting has the sign of eQVzz, for the excited level's tabulated quadrupole moment Q of −132 mb (Stone, IAEA, INDC(NDS)-0833, 2021).", "The hyperfine field rests on the calculated magnetic order, leaves out its orbital and dipolar parts, and isn't given as a value. At Sb in Pd₂MnSb it was 15% too large (Phys. Rev. C 13, OSTI 7362589).", "The isomer shift is against CaSnO₃ or SnO₂, from the density at the nucleus by a straight line that is fitted to the measured shifts of 27 sites. How well it ranks similar crystals hasn't been tested.", "Spin–orbit coupling is left out, which can move the gradients at and beside Sn and Sb. In our tests it moved some heavy elements' by next to nothing, and Bi's in Bi₂Se₃ by over half.", "The gradients are those of the magnetic state, whose order, uneven filling of the orbitals or slight distortion can give a site a gradient or an asymmetry that the structure's symmetry forbids.", "The remaining notes are on the crystal's structure and ground state.", "r²SCAN can give a metal moments that are too large, or that the real one lacks, and can choose the wrong order."], "caution": "The crystal's structure or ground state is in some doubt; see the notes after the results.", "values": {"sites": {"Sn": {"isomer_shift_mm_per_s": 1.94, "quadrupole_splitting_mm_per_s": -1.68, "Vzz_1e21_V_per_m2": 20.2, "asymmetry": 0.19, "Vzz_axis": "at right angles to c (towards a neighbouring Sn)", "contact_hyperfine_field_T": null}}}, "structure": {"cell": {"a": 9.131, "c": 16.517}, "sites": [["Ba", "4c", 0, 0, 0], ["Ba", "16l", 0.173, 0.673, 0.1456], ["Sn", "8h", 0.384, 0.884, 0], ["Sb", "4a", 0, 0, 0.25]], "relaxed_in": "r²SCAN", "starting_structure": "a calculated one from the Alexandria database"}, "ground_state": {"method": "r²SCAN", "program": "dft", "energy_above_hull_meV_per_atom": 13, "magnetic_order": "ferromagnetic", "kind_of_order_is_decided_in_this_method": false}, "notes_on_the_results": {"notes": ["At Sn the calculation gives a contact hyperfine field of +6.7 T, counted as positive along the crystal's net spin moment.", "By Löwdin's projections, Sn's valence shell holds 1.38 s and 3.13 p electrons, of which the p orbital along the axis of Vzz holds 0.83 electrons, and the two across it 1.15 each on average. These counts move charge from anions to cations, so they compare only between sites with like neighbours, and to about 0.03 electron. In our tests such counts followed large changes of a gradient, but not always those of about 10%. In a few test crystals an s electron was worth about +3.6 mm/s of shift, and a p electron −0.4.", "The remaining notes are on the crystal's structure and ground state.", "The magnetic order is undecided, since a rougher run with opposed spins, which are slight within the atomic spheres, ended near or below parallel spins and wasn't followed up."]}, "run_times": {"this_property": ["r²SCAN single point with electric field gradients (16 atoms, 75 k-points, spin-polarised): 27 s on 16 vCPUs (AMD EPYC).", "r²SCAN single point (16 atoms, 75 k-points, spin-polarised): 33 s on 16 vCPUs (AMD EPYC).", "Together these used 16 vCPU-minutes."]}}